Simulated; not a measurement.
{"formula": "ErAgPb", "space_group": "P-62m", "property": "surface energy and work function", "of": {"face": "(0 0 0 1)", "terminations": ["Ag3Pb2, with Er3Pb at 2.24 Å beneath it as cut", "Er3Pb, with Ag3Pb2 at 2.24 Å beneath it as cut"]}, "method": {"name": "r²SCAN on a slab", "program": "our DFT code", "known_error": "In our r²SCAN tests, work functions were 0.2 eV too low on average and up to 0.7 (37 faces of 16 crystals), and five elements' mean surface energies within 21% of measurement; compounds' are untested."}, "notes": ["The surface stress is rough: in our test on one face of a metal, it went from 0.8 to 1.9 N/m with the mesh and the thickness.", "The cut breaks 18.7 Er–Ag (3.31 to 3.56 Å), 12.5 Er–Pb (3.16 Å) and 6.2 Ag–Pb (2.90 Å) bonds per nm², for the two new faces together.", "The slab's two sides differ, so its energy and stress are their means, and any pair of numbers is in the order of the terminations.", "The slab is bare and stoichiometric. A learned potential (PET-OMat) chose its cut and starting positions, from which r²SCAN relaxed it, with its middle held. A reconstruction may have been missed, and no other thickness was tried.", "The values leave out spin–orbit coupling.", "The remaining notes are on the crystal's structure and ground state.", "A real form can lie above another if it is made at high pressure or temperature. DFT can also misrank two forms, as r²SCAN puts rutile above anatase, and hcp Co above bcc.", "Er is calculated as trivalent, with its 4f electrons held in the core, so their moment and levels are left out. Its PAW file is pslibrary's, regenerated with an added f projector that was set by agreement with VASP.", "The ground state's values with spin–orbit coupling are our DFT code's without it, plus the changes that VASP finds in r²SCAN, since our DFT code can't add it with our PAW files that hold 4f electrons in the core."], "caution": "The crystal's structure or ground state is in some doubt; see the notes after the results.", "structure": {"cell": {"a": 7.456, "c": 4.486}, "sites": [["Er", "3f", 0.4267, 0, 0], ["Ag", "3g", 0.7527, 0, 0.5], ["Pb", "1a", 0, 0, 0], ["Pb", "2d", "1/3", "2/3", 0.5]], "relaxed_in": "r²SCAN", "starting_structure": "a calculated one from the Materials Project", "slab": {"atoms": 27, "thickness_A": 13.5, "surface_cell": {"a": 7.46, "b": 7.46, "gamma": 120.0}}}, "values": {"mean_surface_energy_J_per_m2": 1.23, "work_function_eV": [4.62, 3.78], "mean_tensile_surface_stress_averaged_over_directions_N_per_m": 1.5, "outer_atoms_move_out_from_slab_middle_A": [{"Ag": -0.28, "Pb": 0.37}, {"Er": -0.1, "Pb": 0.49}]}, "ground_state": {"method": "r²SCAN", "program": "our DFT code", "energy_above_hull_meV_per_atom": 23, "magnetic_order_without_4f_moments": "none"}, "notes_on_the_results": {"notes": ["The remaining notes are on the crystal's structure and ground state.", "The crystal lies 23 meV per atom above another structure of this formula, one built by analogy with a form of HoAgPb, in space group P6_3mc."]}, "run_times": {"this_property": ["The learned potential PET-OMat, first guess at the structure, which DFT may not use (9 atoms): 10 s on 4 vCPUs (Intel Xeon).", "The learned potential PET-OMat, screening and relaxations of candidate slabs, 3 runs (at most 112 atoms): from 41 s (1 face) to 5.2 min (11 faces) on 16 vCPUs (AMD EPYC), summing to 7.3 min.", "Our DFT code, r²SCAN relaxation in a fixed cell, 6 runs (cell with vacuum): from 24 s (27 atoms, 25 k-points, 4 steps) to 22 min (72 atoms, 15 k-points, 13 steps) on 16 vCPUs (Intel Xeon), summing to 28 min.", "Our DFT code, r²SCAN single point, 8 runs: from 48 s (18 atoms, 616 k-points) to 9.3 min (72 atoms, 28 k-points, cell with vacuum) on 16 vCPUs, summing to 21 min.", "Our DFT code, r²SCAN single point, 3 runs (9 atoms): from 65 s (960 k-points) to 4.6 min (1,127 k-points) on 4 vCPUs (Intel Xeon), summing to 9.7 min.", "Together these used 16 vCPU-hours.", "These runs were for 6 cuts of its faces together."]}}